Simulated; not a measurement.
{"material": "amorphous Cu₆₄Y₂₃Ti₁₃", "nominal_atomic_percent": {"Cu": 64.0, "Ti": 13.0, "Y": 23.0}, "how_its_cells_were_made": "The learned potential PET-MAD-S 1.6 cooled 6 melts of about 100 atoms (starting temperature 1600 to 1800 K) at 12 to 14 K/ps, with its pressure corrected to DFT's, to 45% of their starting temperature, and then to 300 K in a few ps. VASP, in r²SCAN at one k-point, without spin, then relaxed each glass's atoms and volume at 0 K. So fast a quench leaves more disorder than a real glass has, and the composition may really crystallise or unmix.", "cells": 6, "density": {"method": "The volume that VASP's r²SCAN gave after the learned potential's quench.", "known_error": "Against 31 measured amorphous metals it was 3% high on average, and its root-mean-square error in a change was 9%.", "g_per_cm3": 6.69}, "resistivity": {"method": "Calculated by the Kubo–Greenwood formula, in r²SCAN without spin, by our plane-wave PAW DFT code, at 500 eV on a shifted 3×3×3 mesh. The formula's delta function is broadened to a half-width of 0.1 eV at 1/e of its height. The cells' conductivities are averaged over the axes and then over the cells. The structure is VASP's relaxed one, with no thermal motion, so the temperature enters only by the Fermi function. Spin–orbit coupling, localisation beyond the cell, and a real sample's impurities, voids and surfaces are left out.", "known_error": "It narrowly missed our bar on 93 measured amorphous metals with under 40% of Mn, Fe and Co. It was about 10% low on average, and the root-mean-square error of the logarithm was 26% (32% among films), against 53% for one constant. By a split made afterwards, the 71 that are based on transition metals give 21% against 28%, with 83% of clearly different pairs in the right order, where our bar is 85%. All ten that measure over 300 µΩ cm came out at 0.4 to 0.7 of that. Only one of the 93 held nitrogen, and none was a boride or phosphide of an early transition metal.", "numerical_tests": "In tests on other cells, a 4×4×4 mesh moved seven resistivities by −2 to +7%. In PBEsol, 200 atoms moved three glasses' by about 1%, and raised a better conductor's by 19%. Our own sum on VASP's matrix elements agreed within 3% in three cells, in r²SCAN and PBEsol.", "at_300_k_microohm_cm": 161.0, "its_standard_error_over_the_cells": 3.0, "by_cell_microohm_cm": {"1": 160.0, "2": 159.0, "3": 158.0, "4": 158.0, "5": 176.0, "6": 156.0}, "at_other_broadenings_microohm_cm": {"0.05 eV": 168.0, "0.2 eV": 157.0, "0.4 eV": 155.0}, "notes_on_the_results": {"cautions": ["Among the checked alloys that were calculated at 100 to 200 µΩ cm, one constant did as well as this method (22%), so a small difference from another such alloy may not be real."]}}, "thermal_conductivity": {"method": "The electrons' part is from the same Kubo–Greenwood sums, in r²SCAN without spin, by our plane-wave PAW DFT code. The vibrations' part is by the harmonic theory of Allen and Feldman, in r²SCAN without spin, by our plane-wave PAW DFT code. That relaxed the atoms of cells 1 and 2 again, and found the force constants by perturbation theory, at 500 eV and Γ with the levels smeared by 0.2 eV. They were interpolated to 4×4×4 wavevectors, and the theory's delta function was given a standard deviation of 0.46 to 0.47 meV. The structure is frozen at every temperature. Anharmonicity and the long free paths of sound waves are left out.", "known_error": "It failed our check on 17 totals from laboratories, with a root-mean-square error of the logarithm of 44%, against 42% for a guess from one resistivity for all. Without one paper's three Fe–Sn films, whose values are indirect, those are 27 and 39%. By a split made afterwards, the seven non-magnetic ones, all bulk glasses of Zr or Pd, give 9 and 15%, but are too few to judge by. The electrons' part has the resistivity's error. In five non-magnetic glasses the vibrations' part was 0.4 to 0.8 of what the measured total leaves after the Wiedemann–Franz law. Only room temperature was compared.", "total_at_300_k_w_per_m_k": 5.15, "electrons_part_at_300_k_w_per_m_k": 4.59, "their_lorenz_number_v2_per_k2": 2.46e-08, "vibrations_part_at_300_k_w_per_m_k": 0.56, "total_by_temperature_w_per_m_k": {"100 K": 1.98, "150 K": 2.8, "200 K": 3.59, "250 K": 4.37, "300 K": 5.15, "400 K": 6.68, "500 K": 8.2, "600 K": 9.72}}, "thermopower": {"method": "The same Kubo–Greenwood sums, in r²SCAN without spin, by our plane-wave PAW DFT code.", "known_error": "It isn't converged in the mesh or the broadening, and halving or doubling that flipped its sign in about a third of 270 alloys. In three papers' nine glasses, eight of them based on Ca or Ga, its sign was right, and its root-mean-square error was 4 µV/K, against 6 for guessing zero. It didn't follow their changes with composition.", "at_300_k_microvolt_per_k": 4.5, "its_standard_error_over_the_cells": 2.0, "at_other_broadenings_microvolt_per_k": {"0.05 eV": 10.2, "0.2 eV": 2.7}}, "density_of_states": {"method": "Our sums over the same levels, in r²SCAN without spin, by our plane-wave PAW DFT code, each broadened by exp(−x²/s²) with s = 0.15 eV, and counting both spins.", "known_error": "It wasn't checked against measurements. A measured Sommerfeld coefficient is larger than the bare one, by the electrons' coupling to vibrations and spins.", "at_the_fermi_level_per_ev_and_atom": 0.69, "bare_sommerfeld_coefficient_mj_per_k2_and_mole_of_atoms": 1.6, "by_depth_below_the_fermi_level_per_ev_and_atom": {"0.5 eV": 0.64, "1 eV": 0.53, "1.5 eV": 0.48, "2 eV": 0.66, "2.5 eV": 2.6, "3 eV": 3.07, "3.5 eV": 3.23, "4 eV": 2.75, "4.5 eV": 1.1, "5 eV": 0.39, "5.5 eV": 0.24, "6 eV": 0.18, "6.5 eV": 0.14, "7 eV": 0.11, "7.5 eV": 0.06, "8 eV": 0.03}}, "thermodynamics": {"method": "Our harmonic sums over the modes of cells 1 and 2, in r²SCAN without spin, by our plane-wave PAW DFT code, at constant volume and with no part for electrons or spins.", "known_error": "They weren't checked against measurements. They leave out anharmonicity, expansion, the glass transition and the configurational entropy.", "heat_capacity_j_per_g_k": {"100 K": 0.259, "150 K": 0.311, "200 K": 0.335, "250 K": 0.347, "300 K": 0.354, "400 K": 0.361, "500 K": 0.364, "600 K": 0.366}, "vibrational_entropy_at_300_k_j_per_k_and_mole_of_atoms": 37.6, "zero_point_energy_mev_per_atom": 26.8}, "run_times": ["r²SCAN ground state and Kubo–Greenwood sums in our DFT code, 6 runs (99 to 101 atoms): 342 to 424 s each on 16 vCPUs (AMD EPYC).", "r²SCAN relaxation, perturbation theory and Allen–Feldman sums in our DFT code, 2 runs (99 to 101 atoms): 1,028 to 1,192 s each on 16 vCPUs (AMD EPYC)."]}